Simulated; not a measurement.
{"formula": "HfSnSe3", "space_group": "Pnma", "property": "relaxed structure and formation energy", "method": {"name": "r²SCAN+rVV10", "program": "dft", "known_error": "On crystals of molecules or chains in our tests, it missed measured formation enthalpies by 0.07 eV per atom and volumes by 3% on average. Its competing phases and elements may have used any of our builds. Put on one zero, their energies agreed within 0.13 meV per atom in nine of ten, but about one magnetic run in fifty ended in another state."}, "notes": ["A learned potential took the relaxation's first steps, and DFT finished it. No distortion of lower symmetry was looked for, except any that an order of spins or orbitals brings, so the crystal may be unstable against one.", "The values with spin–orbit coupling rest on a further run, with no atom moved. All the others leave it out.", "The hull is built from a list of measured and predicted phases of these elements, in the same method. Most of those were relaxed by a learned potential and then loosely by DFT, which in a few left the potential's cell as it was.", "In our tests the cohesive energies of 22 transition metals missed by 0.4 eV per atom on average, and a compound carries its elements' errors in proportion.", "A label such as Se1 counts that element's sites, in the structure's order.", "The formation energy is relative to hcp Hf, grey Sn and trigonal Se.", "Our list of phases has no other structure of this formula, so none was compared."], "caution": "Some of these results are doubtful; see the notes after them.", "structure": {"cell": {"a": 9.642, "b": 3.829, "c": 14.541}, "sites": [["Hf", "4c", 0.1577, 0.25, 0.0504], ["Sn", "4c", 0.0502, 0.25, 0.6664], ["Se", "4c", 0.0175, 0.25, 0.8912], ["Se", "4c", 0.1723, 0.25, 0.4906], ["Se", "4c", 0.2646, 0.25, 0.218]], "relaxed_in": "r²SCAN+rVV10", "before_relaxation": {"source": "a calculated one from the Alexandria database", "space_group": "Pnma", "cell": {"a": 9.928, "b": 3.857, "c": 14.859}, "sites": [["Hf", "4c", 0.1537, 0.25, 0.049], ["Sn", "4c", 0.0609, 0.25, 0.6614], ["Se", "4c", 0.0162, 0.25, 0.8923], ["Se", "4c", 0.1796, 0.25, 0.489], ["Se", "4c", 0.2589, 0.25, 0.214]]}}, "values": {"formation_energy_eV_per_atom": -1.118, "energy_above_hull_meV_per_atom": 1, "cohesive_energy_eV_per_atom": 4.77, "band_gap_eV": 1.01, "gap_is_direct": false, "least_direct_gap_eV": 1.02, "density_g_per_cm3": 6.61, "volume_Å3_per_atom": 26.84, "magnetic_order": "none", "formation_energy_with_spin_orbit_eV_per_atom": -1.112, "band_gap_with_spin_orbit_eV": 0.99, "least_direct_gap_with_spin_orbit_eV": 1.0, "dimensions_of_bonding": 1, "is_polar": false, "nearest_neighbours_Å": {"Hf–Se": 2.65, "Sn–Se": 2.72}, "neighbours": {"Hf": "6 Se at 2.65 to 2.69 Å [HfSe₆ octahedron, angles 87 to 93°]", "Sn": "4 Se (2 at 2.72, 1 at 2.81 and 1 at 3.28 Å) [SnSe₄, all to one side, with angles of 78, 89 and 161°; 2 more Se at 3.67 Å]", "Se1": "3 Hf (1 at 2.68 and 2 at 2.69 Å) and 1 Sn at 3.28 Å", "Se2": "2 Hf at 2.67 Å and 1 Sn at 2.81 Å", "Se3": "1 Hf at 2.65 Å and 2 Sn at 2.72 Å"}, "shortest_distances_of_other_pairs_Å": {"Hf–Sn": 3.8, "Hf–Hf": 3.83, "Sn–Sn": 3.83}, "lowest_mixture_of_other_formulas": [{"formula": "HfSe2", "space_group": "P-3m1", "share_of_atoms": 0.6, "formation_energy_eV_per_atom": -1.545, "structure_is_from": "the Materials Project"}, {"formula": "SnSe", "space_group": "Pnma", "share_of_atoms": 0.4, "formation_energy_eV_per_atom": -0.478, "structure_is_from": "the Materials Project"}], "energy_above_that_mixture_meV_per_atom": 1}, "notes_on_the_results": {"notes": ["Through its 6 Se, Hf shares edges with 4 Hf and 2 Sn, and corners with 3 Sn. Through its 4 Se, Sn shares edges with 2 Hf, and corners with 3 Hf and 2 Sn (Sn–Se–Sn 89°).", "The strongest bonds, judged by their lengths, form chains, and the shortest contact between those is Sn–Se at 3.28 Å.", "No moments survive from a start with parallel spins.", "The band gap is indirect, from a point near k = (0.22, 0, 0) to Γ. At their nearest, the two edges' k-points lie 0.14 Å⁻¹ apart. The least direct gap lies at a point near k = (0.22, 0, 0). Here k is in the reciprocal axes of the conventional cell.", "At its size, the gap in r²SCAN+rVV10 is typically 20 to 40% too narrow, by our tests, and can be under half the real one."]}, "run_times": {"relaxation_and_ground_state": ["The learned potential PET-MAD, first guess at the structure, which DFT may not use (20 atoms): 13 s on 4 vCPUs (AMD EPYC).", "r²SCAN+rVV10 single point, 2 runs (20 atoms): 14 s (12 k-points) and 34 s (20 k-points, spin-polarised) on 4 vCPUs (AMD EPYC).", "r²SCAN+rVV10 relaxation, 2 runs (20 atoms): 17 s (72 k-points, 2 steps) and 20 s (20 k-points, 9 steps) on 16 vCPUs (AMD EPYC).", "r²SCAN+rVV10 single point with band energies, 2 runs (20 atoms, 20 k-points): 13 s (bands at 18 k-points) and 19 s (bands at 43 k-points) on 16 vCPUs (AMD EPYC).", "r²SCAN+rVV10 single point with band energies (20 atoms, 20 k-points, bands at 7 k-points): 25 s on 4 vCPUs (AMD EPYC).", "r²SCAN+rVV10+SOC single point with band energies (20 atoms, 12 k-points, bands at 13 k-points): 31 s on 16 vCPUs (AMD EPYC).", "Together these used 32 vCPU-minutes."]}}